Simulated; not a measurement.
{"formula": "La3Cu2Zn9", "space_group": "Immm", "property": "Bader charges", "method": {"name": "r²SCAN, with Bader's analysis of the density", "program": "our DFT code", "known_error": "In our tests on over 100 crystals, our DFT code's and VASP's mean charges of an element differed by 0.01 e in the median, and by about 0.3 e at most, in perchlorates, where our DFT code's match a calculation with all the electrons."}, "notes": ["Sites are numbered by element in the order of the structure's list, and are given only where an element's atoms differ by 0.05 e or more.", "A Bader charge is not an oxidation state: in a salt it's usually smaller, and in an alloy it also counts how the atoms share the space.", "Our own script averages the atoms' charges, and gives any maximum of the density on a bond between two like atoms of a non-metal or metalloid to those atoms.", "Electrons between the atoms, as in an electride, count as an atom's unless the density has a maximum there."], "values": {"mean_charges_e": {"La": 1.36, "Cu": -0.37, "Zn": -0.37}, "charges_of_unlike_sites_e": {"Zn1": -0.24, "Zn2": -0.36, "Zn3": -0.42}, "mean_basin_volumes_Å3": {"La": 22.3, "Cu": 16.7, "Zn": 18.0}}, "structure": {"cell": {"a": 4.445, "b": 8.984, "c": 13.141}, "sites": [["La", "2a", 0, 0, 0], ["La", "4i", 0, 0, 0.3004], ["Cu", "4h", 0, 0.1906, 0.5], ["Zn", "2d", 0.5, 0, 0.5], ["Zn", "8l", 0, 0.2852, 0.1285], ["Zn", "8l", 0, 0.3552, 0.3419]], "relaxed_in": "r²SCAN", "starting_structure": "a calculated one from the Alexandria database"}, "ground_state": {"method": "r²SCAN", "program": "our DFT code", "energy_above_hull_meV_per_atom": 45, "magnetic_order": "none"}, "run_times": {"this_property": ["Our DFT code, r²SCAN single point with Bader charges (14 atoms, 400 k-points): 21 s on 16 vCPUs (AMD EPYC)."]}}